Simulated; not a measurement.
{"formula": "CaAgPdF6", "space_group": "C2/c", "property": "band gap", "method": {"name": "HSE06, without phonons or spin–orbit coupling", "program": "dft", "known_error": "In our one test on a magnet of a 4d or 5d metal HSE06's gap was about 2 eV wider than the measured one, and in 44 magnetic insulators of 3d metals it missed by 0.7 eV on average."}, "notes": ["Whether the gap is direct is judged in the zone of the magnetic cell, which is twice as large as the crystal's primitive cell and folds its bands.", "The remaining notes are on the crystal's structure and ground state.", "r²SCAN can choose the wrong magnetic order, or give one to a crystal that really has none."], "caution": "The crystal's structure or ground state is in some doubt; see the notes after the results.", "structure": {"cell": {"a": 5.882, "b": 9.831, "c": 9.373, "beta": 90.02}, "sites": [["Ag", "4a", 0, 0, 0], ["Ca", "4e", 0, 0.3248, 0.25], ["Pd", "4e", 0, 0.6622, 0.25], ["F", "8f", 0.1434, 0.4852, 0.8631], ["F", "8f", 0.1534, 0.1926, 0.8618], ["F", "8f", 0.1824, 0.165, 0.3728]], "relaxed_in": "r²SCAN", "starting_structure": "a calculated one from the Alexandria database"}, "values": {"band_gap_eV": 1.79, "gap_type": "indirect", "least_direct_gap_eV": 1.83, "sizes_of_the_largest_moments_within_atomic_spheres_μB": {"Pd": 0.62, "F": 0.11}}, "ground_state": {"method": "r²SCAN", "program": "dft", "energy_above_hull_meV_per_atom": 83, "band_gap_eV": 0.47, "magnetic_order": "antiferromagnetic", "kind_of_order_is_decided_in_this_method": false}, "notes_on_the_results": {"notes": ["The remaining notes are on the crystal's structure and ground state.", "The crystal's relaxation began in space group P-31c with 18 atoms in the primitive cell, and didn't keep that symmetry.", "The magnetic order is undecided, since the states that were compared may fill their orbitals differently.", "Against the structure on which the magnetic orders were first compared, the lowest one's relaxation strains the crystal by up to 2.7% and shifts atoms by up to 0.14 Å."]}, "run_times": {"this_property": ["HSE06 single point with band energies (36 atoms, 16 k-points, bands at 5 k-points, spin-polarised): 75 s on 32 vCPUs (Intel Xeon)."]}}